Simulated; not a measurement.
{"material": "amorphous SiO₂/largely crystalline HfO₂ with an oxide layer of 75% Ho and 25% U", "family": "dipole layers between amorphous silica and largely crystalline hafnia", "design": {"dopant": "U", "codopant": "Ho", "share": 75}, "added_cations_1e14_per_cm2": {"Ho": 5.44, "U": 1.81}, "method": "Learned potentials made this structure. NEP89 quenched the two films, and PET-MAD relaxed them, and then, with every mass set to 25 u, melted the middle of the stack at 5000 K, held it at 3200 K for 4.5 ps, cooled it to 1400 K in 9 ps and then to 100 K, and relaxed it. r²SCAN in our DFT code at 500 eV (PAW, Γ point, dipole correction) then relaxed it for up to 12 steps, towards 0.12 eV/Å. Atoms tagged 0 stayed where the potentials put them, and those tagged 2 moved as one body. The undoped stacks' and crystalline oxides' values were calculated beforehand in our DFT code, with the same PAW files. A threshold shift is the vacuum step of a blank, which is the same stack with a layer of HfO₂, less this stack's. The learned potential is poor for open 4f shells, so it melted Y in place of Ho, and only the DFT relaxation tells the two apart. There Ho is trivalent, with its 4f electrons held in the core, so their levels are left out of the gap.", "check_against_measurements": "This method missed its check: for six elements, differences between mean shifts were 0.32 V off, where 0.25 was allowed and predicting no change gives 0.44. That supports a large change's direction, and not its size. The other quantities are unchecked. No measured shift was compared for Ho. No measured shift was compared for U.", "limits": "There is no silicon channel, gate metal or fixed charge, and the layer was put at the interface by hand. The potentials have no explicit long-range electrostatics. PET-MAD's energies favour large dipoles more than r²SCAN's do, so it probably exaggerates differences between layers. The slab's free faces can set its gap. The melt's height is fixed by an assumed volume for each oxide, which the added thickness mostly repeats.", "note": "This is one small glass. Its step scatters from glass to glass by 0.6 to 1.2 V, depending on the layer, so only the mean of many is a prediction. A state's shares are as our DFT code divides it among the atoms, and another division would give other shares.", "caution": "Some of these results are doubtful; see the notes after them.", "zero_of_the_shifts": "The blank only adds HfO₂ to HfO₂, which should shift nothing, yet its vacuum step lies 0.26 ± 0.05 V from that of the stack with no layer, for an unknown cause. So the zero of these shifts is unsure by about that much, and those from the blank were mostly more negative than the measured ones. This layer's mean shift is negative from the blank and positive from the stack with no layer, so the calculation doesn't show which way it moves a threshold.", "threshold_shift_of_all_cells_V": {"mean": -0.225, "standard_error": 0.073, "cells": 126, "mean_from_the_stack_with_no_layer": 0.042}, "r2SCAN": {"vacuum_step_hafnia_less_silica_eV": -2.874, "slab_gap_eV": 1.522, "highest_filled_state_shares": {"O": 0.96, "Si": 0.03, "Hf": 0.0, "Ho": 0.01, "U": 0.0}, "lowest_empty_state_shares": {"O": 0.09, "Si": 0.0, "Hf": 0.0, "Ho": 0.0, "U": 0.91}, "threshold_shift_V": 1.729, "largest_force_left_eV_per_angstrom": 0.069, "dopants": {"Ho": {"effective_coordination_number": 5.54, "oxygen_bond_angstrom": 2.256, "share_of_its_oxygens_on_Si": 0.43, "share_of_its_oxygens_on_Hf": 0.54}, "U": {"effective_coordination_number": 4.14, "oxygen_bond_angstrom": 1.987, "share_of_its_oxygens_on_Si": 0.2, "share_of_its_oxygens_on_Hf": 0.5}}, "Si_O_Si_bridges": 41, "oxygens_on_one_Si": 14, "O_O_bonds": 0}, "structure_from_the_learned_potentials": {"cell_angstrom": [10.5, 10.5, 30.0], "elements": "O O O O O O O O O Si O O Si Si O Si Si Si O O O O O O O Si O O O O O Si O O O O O O O O O O Si Si Si O Si O O O Si O O O Si Si O O Si Si Si O Si O Si Si O O Si O Si Si O Hf O O Hf Hf Hf O O Hf Hf O O O O Hf O O O O Hf Hf Hf Hf Hf O O O O Hf Hf O O O Hf O Hf O O O Hf Hf O O Hf O O Hf O Hf O O O Hf Hf O O O O O O Hf O O O O O O O O O O O O O O O Ho Ho O O Ho Ho O O U O O Ho O U Ho O O O", "tags": "01101110110101000101001000100111001000011100110111111101000100000100111121112212122111121122111111222112222212221121222222121221111122122212111111111111111111111111111", "positions_angstrom": [[2.528, 2.356, 8.002], [2.337, 8.706, 10.978], [8.441, 10.232, 10.832], [9.384, 2.866, 5.729], [5.614, 10.494, 12.474], [0.438, 4.071, 11.923], [9.341, 6.053, 12.571], [5.701, 1.542, 8.387], [4.392, 1.806, 10.717], [1.369, 7.717, 10.161], [9.777, 0.232, 5.999], [1.137, 6.303, 10.917], [1.121, 2.605, 8.776], [2.731, 9.214, 12.467], [4.651, 5.591, 5.459], [5.046, 5.304, 8.613], [5.757, 1.38, 6.774], [8.996, 9.052, 9.87], [10.267, 6.33, 7.814], [8.075, 1.168, 13.062], [6.161, 8.542, 8.117], [0.676, 4.146, 8.619], [0.885, 4.008, 17.16], [8.3, 8.687, 6.447], [2.06, 7.514, 8.6], [2.782, 2.344, 6.383], [8.218, 10.182, 15.444], [6.246, 7.569, 5.674], [6.214, 5.723, 7.582], [1.063, 0.228, 15.724], [10.389, 8.379, 10.304], [10.297, 5.474, 11.431], [2.756, 3.814, 5.695], [6.211, 10.37, 6.3], [6.904, 1.958, 10.684], [10.495, 1.789, 7.934], [9.468, 9.701, 8.453], [2.093, 6.323, 6.29], [4.251, 1.66, 6.161], [5.467, 8.9, 10.54], [1.308, 2.164, 10.314], [7.836, 7.882, 9.844], [6.706, 8.83, 6.62], [8.045, 3.649, 6.315], [5.543, 8.853, 12.144], [4.904, 2.257, 13.33], [3.29, 5.213, 6.278], [2.394, 3.006, 15.293], [9.361, 2.209, 10.969], [5.258, 6.541, 9.66], [4.423, 1.197, 12.217], [5.439, 3.938, 9.449], [8.346, 4.943, 15.778], [6.152, 4.222, 17.393], [1.117, 7.121, 7.329], [8.162, 1.241, 11.424], [1.428, 1.684, 5.734], [7.371, 4.934, 5.487], [9.78, 4.975, 8.581], [0.331, 2.492, 11.599], [6.162, 5.963, 5.976], [6.855, 2.518, 6.339], [9.676, 9.382, 6.882], [8.59, 4.231, 7.755], [10.389, 1.69, 6.303], [6.218, 7.88, 9.558], [3.717, 4.89, 7.808], [0.492, 8.458, 6.637], [8.044, 8.631, 15.869], [9.344, 5.263, 10.094], [5.616, 2.35, 9.789], [1.973, 4.43, 15.976], [3.594, 9.077, 24.541], [3.71, 4.309, 18.741], [2.262, 8.555, 19.617], [4.36, 1.019, 15.56], [1.845, 2.676, 24.111], [1.846, 7.925, 24.108], [0.472, 4.204, 19.105], [7.097, 6.636, 24.477], [5.607, 5.557, 14.991], [3.594, 5.261, 23.01], [5.345, 7.924, 24.109], [7.418, 2.361, 19.411], [0.605, 8.074, 16.947], [2.204, 3.328, 19.848], [7.07, 5.398, 20.91], [0.099, 0.011, 23.01], [1.914, 5.674, 18.852], [1.887, 0.598, 18.604], [0.093, 3.826, 24.534], [5.344, 9.391, 22.721], [1.732, 1.476, 20.379], [5.575, 1.643, 20.287], [5.464, 6.654, 20.399], [1.878, 8.79, 15.621], [2.706, 1.246, 16.558], [0.495, 1.648, 12.94], [0.096, 6.637, 24.477], [3.597, 1.386, 24.483], [1.846, 4.14, 22.719], [6.914, 9.304, 18.93], [3.773, 9.675, 18.902], [8.848, 9.395, 22.717], [1.848, 1.414, 22.529], [8.849, 6.666, 22.523], [8.845, 2.674, 24.104], [0.096, 9.078, 24.535], [8.797, 1.22, 20.336], [7.092, 3.825, 24.53], [5.342, 1.412, 22.523], [7.096, 1.385, 24.474], [8.814, 6.337, 20.32], [1.741, 6.842, 20.422], [5.345, 6.663, 22.525], [4.906, 3.42, 20.035], [5.344, 2.675, 24.104], [8.845, 4.143, 22.716], [8.851, 1.415, 22.521], [0.095, 5.26, 23.009], [1.848, 6.662, 22.525], [7.096, 0.009, 23.008], [0.159, 0.165, 20.856], [3.595, 3.828, 24.536], [3.517, 7.556, 15.557], [7.094, 5.26, 23.008], [3.595, 0.01, 23.014], [0.141, 5.318, 20.886], [5.493, 0.37, 18.715], [9.068, 7.626, 15.105], [3.589, 5.833, 20.88], [3.626, 0.557, 20.663], [1.848, 9.389, 22.717], [8.847, 7.927, 24.105], [7.051, 0.166, 20.895], [3.595, 6.635, 24.48], [0.096, 1.386, 24.48], [5.343, 4.142, 22.714], [8.081, 8.354, 17.467], [7.096, 9.076, 24.534], [7.389, 7.708, 20.0], [10.314, 2.467, 19.825], [8.73, 10.347, 18.913], [9.192, 5.206, 18.594], [4.131, 8.432, 12.82], [3.437, 4.959, 16.594], [6.588, 8.076, 15.334], [3.077, 0.317, 12.432], [3.087, 9.699, 16.984], [9.846, 1.121, 14.606], [4.723, 3.296, 15.37], [6.753, 7.992, 12.676], [1.219, 5.607, 15.214], [6.34, 0.607, 14.505], [7.694, 6.443, 13.815], [6.767, 2.431, 15.578], [3.709, 2.628, 17.631], [7.804, 3.407, 17.129], [10.318, 7.675, 19.982], [9.258, 2.33, 16.618], [10.059, 6.154, 16.447], [5.304, 8.458, 17.634], [5.111, 6.838, 16.408], [0.234, 9.373, 18.688], [5.034, 8.577, 20.083], [1.677, 8.888, 13.635], [4.894, 6.035, 18.581]]}, "structure_after_r2SCAN": {"cell_angstrom": [10.5, 10.5, 30.0], "elements": "O O O O O O O O O Si O O Si Si O Si Si Si O O O O O O O Si O O O O O Si O O O O O O O O O O Si Si Si O Si O O O Si O O O Si Si O O Si Si Si O Si O Si Si O O Si O Si Si O Hf O O Hf Hf Hf O O Hf Hf O O O O Hf O O O O Hf Hf Hf Hf Hf O O O O Hf Hf O O O Hf O Hf O O O Hf Hf O O Hf O O Hf O Hf O O O Hf Hf O O O O O O Hf O O O O O O O O O O O O O O O Ho Ho O O Ho Ho O O U O O Ho O U Ho O O O", "tags": "01101110110101000101001000100111001000011100110111111101000100000100111121112212122111121122111111222112222212221121222222121221111122122212111111111111111111111111111", "positions_angstrom": [[2.528, 2.356, 8.002], [2.31, 8.841, 10.901], [8.492, 10.251, 10.833], [9.384, 2.866, 5.729], [5.67, 10.499, 12.486], [0.526, 4.11, 11.895], [9.464, 6.101, 12.572], [5.701, 1.542, 8.387], [4.461, 1.848, 10.733], [1.383, 7.762, 10.136], [9.777, 0.232, 5.999], [1.221, 6.353, 10.921], [1.121, 2.605, 8.776], [2.731, 9.322, 12.381], [4.651, 5.591, 5.459], [5.046, 5.304, 8.613], [5.757, 1.38, 6.774], [9.0, 9.052, 9.861], [10.267, 6.33, 7.814], [8.167, 1.21, 13.023], [6.161, 8.542, 8.117], [0.676, 4.146, 8.619], [1.24, 4.276, 17.051], [8.3, 8.687, 6.447], [2.06, 7.514, 8.6], [2.782, 2.344, 6.383], [8.431, 10.364, 15.432], [6.246, 7.569, 5.674], [6.214, 5.723, 7.582], [1.222, 0.479, 15.648], [10.376, 8.349, 10.303], [10.386, 5.512, 11.405], [2.756, 3.814, 5.695], [6.211, 10.37, 6.3], [6.968, 1.979, 10.652], [10.495, 1.789, 7.934], [9.468, 9.701, 8.453], [2.093, 6.323, 6.29], [4.251, 1.66, 6.161], [5.458, 8.946, 10.5], [1.363, 2.163, 10.304], [7.829, 7.897, 9.858], [6.706, 8.83, 6.62], [8.045, 3.649, 6.315], [5.531, 8.874, 12.096], [5.075, 2.278, 13.33], [3.29, 5.213, 6.278], [2.693, 3.254, 15.157], [9.428, 2.256, 10.958], [5.262, 6.544, 9.67], [4.52, 1.242, 12.22], [5.475, 3.952, 9.45], [8.533, 5.11, 15.823], [6.279, 4.172, 17.244], [1.117, 7.121, 7.329], [8.233, 1.271, 11.38], [1.428, 1.684, 5.734], [7.371, 4.934, 5.487], [9.78, 4.975, 8.581], [0.405, 2.535, 11.572], [6.162, 5.963, 5.976], [6.855, 2.518, 6.339], [9.676, 9.382, 6.882], [8.59, 4.231, 7.755], [10.389, 1.69, 6.303], [6.215, 7.886, 9.552], [3.717, 4.89, 7.808], [0.492, 8.458, 6.637], [8.167, 8.823, 15.801], [9.39, 5.285, 10.108], [5.665, 2.37, 9.768], [2.275, 4.685, 15.829], [4.228, 9.37, 24.421], [4.278, 4.537, 18.566], [2.885, 8.865, 19.583], [4.591, 1.129, 15.594], [2.479, 2.969, 23.991], [2.479, 8.218, 23.989], [1.011, 4.537, 18.998], [7.731, 6.929, 24.358], [5.892, 5.746, 14.867], [4.228, 5.554, 22.89], [5.979, 8.217, 23.99], [7.988, 2.569, 19.24], [0.743, 8.272, 16.862], [2.764, 3.667, 19.744], [7.699, 5.682, 20.777], [0.732, 0.304, 22.89], [2.506, 5.962, 18.714], [2.434, 0.966, 18.54], [0.727, 4.12, 24.414], [5.978, 9.684, 22.601], [2.327, 1.83, 20.304], [6.112, 1.866, 20.182], [6.085, 6.906, 20.237], [1.973, 8.999, 15.499], [2.897, 1.484, 16.451], [0.606, 1.716, 12.92], [0.73, 6.93, 24.357], [4.23, 1.68, 24.363], [2.48, 4.434, 22.599], [7.528, 9.637, 18.982], [4.272, 9.955, 18.674], [9.481, 9.688, 22.597], [2.481, 1.707, 22.409], [9.482, 6.959, 22.403], [9.479, 2.967, 23.984], [0.73, 9.372, 24.415], [9.439, 1.49, 20.199], [7.726, 4.118, 24.41], [5.976, 1.705, 22.403], [7.73, 1.678, 24.354], [9.443, 6.703, 20.238], [2.363, 7.109, 20.304], [5.979, 6.956, 22.406], [5.45, 3.618, 19.876], [5.977, 2.968, 23.984], [9.478, 4.437, 22.596], [9.484, 1.708, 22.401], [0.728, 5.553, 22.889], [2.482, 6.956, 22.406], [7.729, 0.302, 22.888], [0.779, 0.478, 20.753], [4.229, 4.121, 24.417], [3.623, 7.78, 15.385], [7.728, 5.554, 22.889], [4.229, 0.303, 22.895], [0.762, 5.638, 20.787], [6.061, 0.596, 18.562], [9.151, 7.758, 15.081], [4.228, 6.119, 20.753], [4.224, 0.846, 20.553], [2.482, 9.682, 22.597], [9.48, 8.22, 23.986], [7.668, 0.468, 20.781], [4.229, 6.929, 24.361], [0.729, 1.679, 24.361], [5.976, 4.435, 22.595], [8.078, 8.552, 17.393], [7.73, 9.37, 24.414], [8.01, 8.074, 20.087], [10.892, 2.804, 19.772], [9.4, 10.549, 18.827], [9.774, 5.617, 18.517], [4.097, 8.484, 12.735], [3.758, 5.241, 16.41], [6.689, 8.438, 15.187], [3.147, 0.407, 12.441], [3.08, 9.875, 16.961], [9.949, 1.287, 14.565], [5.001, 3.42, 15.275], [6.722, 7.966, 12.591], [1.464, 5.842, 15.092], [6.508, 0.647, 14.436], [7.832, 6.603, 13.724], [7.07, 2.51, 15.449], [3.988, 2.911, 17.436], [8.031, 3.505, 17.01], [10.97, 8.005, 19.901], [9.582, 2.566, 16.505], [10.308, 6.333, 16.339], [5.161, 8.6, 17.336], [5.245, 7.059, 16.199], [0.945, 9.648, 18.572], [5.666, 8.827, 19.779], [1.652, 9.038, 13.542], [5.531, 6.261, 18.411]]}, "notes_on_the_results": {"known_limit": "Where our DFT code holds a lanthanide's 4f shell in the core, it uses pslibrary's PAW files with an added f projector. That projector was set by agreement with VASP, so a repeat in VASP isn't wholly independent. "}, "run_times": ["melt and quench of 2 cells with the learned potential PET-MAD, 64 runs (167 atoms): 2,405 to 5,706 s each on 4 vCPUs (AMD EPYC, Intel Xeon).", "r²SCAN relaxation in our DFT code, 128 runs (167 atoms): 357 to 2,439 s each on 16 vCPUs (AMD EPYC, Intel Xeon).", "HSE06 single point in our DFT code, 4 runs (167 atoms): 671 to 1,507 s each on 16 vCPUs (AMD EPYC, Intel Xeon)."]}